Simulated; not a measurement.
{"series": "Responses to fields and strains: ZrO2 with n Ge on cation sites and 1 uncompensated anion vacancy, in a cell of 32 formula units, stress-free", "what_changes": "the number n", "about": "These values are gathered from the members' own records, and the series may have further members that aren't given here. A pair of members is compared in the methods that have both. The methods disagree on it if two put it in opposite orders, each by more than any stated margin, and it's otherwise too close to tell if one is within that margin. Signs are counted likewise. A percentage is null where the mean size is within the margin. Agreement between methods doesn't show that they're right.", "quantities": [{"quantity": "the polar phase's mean static permittivity", "methods_and_checks": ["DFT, for one domain at 0 K, from structures that the learned potential PET-MAD proposed. Each functional has its own relaxations. Against measurements, the static permittivity of stress-free cells in r²SCAN+rVV10 had errors of −31 to +145% (8 values) in HfO2 and its alloys and −11 to +27% (6 values) in ZrO2 and its alloys."], "members": [{"member": "n = 0 (Zr32O63)", "r²SCAN+rVV10": 25.0, "r²SCAN": 25.8, "PBEsol": 26.3, "LDA": 24.5, "HSE06": 24.7}, {"member": "n = 1 (Zr31GeO63)", "r²SCAN+rVV10": 25.6, "r²SCAN": 26.1, "PBEsol": 27.9, "LDA": 26.3, "HSE06": 25.0}, {"member": "n = 2 (Zr30Ge2O63)", "r²SCAN+rVV10": 26.4, "r²SCAN": 26.7, "PBEsol": 29.2, "LDA": 27.8, "HSE06": 25.6}], "agreement": {"margin": 0.3, "all methods": {"on_each_member's_sign": {"agree": 3, "disagree": 0}, "on_each_pair's_order": {"agree": 2, "disagree": 0, "too_close_to_tell": 1}}, "r²SCAN against r²SCAN+rVV10": {"on_each_member's_sign": {"agree": 3, "disagree": 0}, "on_each_pair's_order": {"agree": 2, "disagree": 0, "too_close_to_tell": 1}, "mean_difference": 0.533, "mean_absolute_difference_as_percent_of_the_mean_size": 2.1, "mean_absolute_difference_in_changes_between_members_as_percent_of_their_mean_size": 35.7}, "PBEsol against r²SCAN+rVV10": {"on_each_member's_sign": {"agree": 3, "disagree": 0}, "on_each_pair's_order": {"agree": 3, "disagree": 0}, "mean_difference": 2.13, "mean_absolute_difference_as_percent_of_the_mean_size": 8.3, "mean_absolute_difference_in_changes_between_members_as_percent_of_their_mean_size": 107.1}, "LDA against r²SCAN+rVV10": {"on_each_member's_sign": {"agree": 3, "disagree": 0}, "on_each_pair's_order": {"agree": 3, "disagree": 0}, "mean_difference": 0.533, "mean_absolute_difference_as_percent_of_the_mean_size": 3.4, "mean_absolute_difference_in_changes_between_members_as_percent_of_their_mean_size": 135.7}, "HSE06 against r²SCAN+rVV10": {"on_each_member's_sign": {"agree": 3, "disagree": 0}, "on_each_pair's_order": {"agree": 2, "disagree": 0, "too_close_to_tell": 1}, "mean_difference": -0.567, "mean_absolute_difference_as_percent_of_the_mean_size": 2.2, "mean_absolute_difference_in_changes_between_members_as_percent_of_their_mean_size": 35.7}}}, {"quantity": "the polar phase's e33, in C/m²", "methods_and_checks": ["DFT, for one domain at 0 K, from structures that the learned potential PET-MAD proposed. Each functional has its own relaxations. Signs are for an axis along the polarisation, as counted from the fluorite structure. This quantity wasn't checked against measurements in HfO2 or ZrO2."], "members": [{"member": "n = 0 (Zr32O63)", "r²SCAN+rVV10": -1.85, "r²SCAN": -1.65, "PBEsol": -1.74, "LDA": -1.99, "HSE06": -1.56}, {"member": "n = 1 (Zr31GeO63)", "r²SCAN+rVV10": -1.7, "r²SCAN": -1.49, "PBEsol": -1.65, "LDA": -1.8, "HSE06": -1.39}, {"member": "n = 2 (Zr30Ge2O63)", "r²SCAN+rVV10": -1.82, "r²SCAN": -1.58, "PBEsol": -1.8, "LDA": -1.89, "HSE06": -1.46}], "agreement": {"margin": 0.015, "all methods": {"on_each_member's_sign": {"agree": 3, "disagree": 0}, "on_each_pair's_order": {"agree": 2, "disagree": 1}}, "r²SCAN against r²SCAN+rVV10": {"on_each_member's_sign": {"agree": 3, "disagree": 0}, "on_each_pair's_order": {"agree": 3, "disagree": 0}, "mean_difference": 0.217, "mean_absolute_difference_as_percent_of_the_mean_size": 12.1, "mean_absolute_difference_in_changes_between_members_as_percent_of_their_mean_size": 26.7}, "PBEsol against r²SCAN+rVV10": {"on_each_member's_sign": {"agree": 3, "disagree": 0}, "on_each_pair's_order": {"agree": 2, "disagree": 1}, "mean_difference": 0.06, "mean_absolute_difference_as_percent_of_the_mean_size": 3.4, "mean_absolute_difference_in_changes_between_members_as_percent_of_their_mean_size": 60.0}, "LDA against r²SCAN+rVV10": {"on_each_member's_sign": {"agree": 3, "disagree": 0}, "on_each_pair's_order": {"agree": 3, "disagree": 0}, "mean_difference": -0.103, "mean_absolute_difference_as_percent_of_the_mean_size": 5.8, "mean_absolute_difference_in_changes_between_members_as_percent_of_their_mean_size": 46.7}, "HSE06 against r²SCAN+rVV10": {"on_each_member's_sign": {"agree": 3, "disagree": 0}, "on_each_pair's_order": {"agree": 3, "disagree": 0}, "mean_difference": 0.32, "mean_absolute_difference_as_percent_of_the_mean_size": 17.9, "mean_absolute_difference_in_changes_between_members_as_percent_of_their_mean_size": 46.7}}}, {"quantity": "the polar phase's d33 with its plane clamped, in pm/V", "methods_and_checks": ["DFT, for one domain at 0 K, from structures that the learned potential PET-MAD proposed. Each functional has its own relaxations. Signs are for an axis along the polarisation, as counted from the fluorite structure. This quantity wasn't checked against measurements in HfO2 or ZrO2."], "members": [{"member": "n = 0 (Zr32O63)", "r²SCAN+rVV10": -5.21, "r²SCAN": -4.55, "PBEsol": -5.05, "LDA": -5.67, "HSE06": -4.09}, {"member": "n = 1 (Zr31GeO63)", "r²SCAN+rVV10": -4.88, "r²SCAN": -4.22, "PBEsol": -4.82, "LDA": -5.08, "HSE06": -3.77}, {"member": "n = 2 (Zr30Ge2O63)", "r²SCAN+rVV10": -5.17, "r²SCAN": -4.46, "PBEsol": -5.27, "LDA": -5.25, "HSE06": -3.97}], "agreement": {"margin": 0.05, "all methods": {"on_each_member's_sign": {"agree": 3, "disagree": 0}, "on_each_pair's_order": {"agree": 2, "disagree": 1}}, "r²SCAN against r²SCAN+rVV10": {"on_each_member's_sign": {"agree": 3, "disagree": 0}, "on_each_pair's_order": {"agree": 2, "disagree": 0, "too_close_to_tell": 1}, "mean_difference": 0.677, "mean_absolute_difference_as_percent_of_the_mean_size": 13.3, "mean_absolute_difference_in_changes_between_members_as_percent_of_their_mean_size": 15.2}, "PBEsol against r²SCAN+rVV10": {"on_each_member's_sign": {"agree": 3, "disagree": 0}, "on_each_pair's_order": {"agree": 2, "disagree": 0, "too_close_to_tell": 1}, "mean_difference": 0.04, "mean_absolute_difference_as_percent_of_the_mean_size": 2.1, "mean_absolute_difference_in_changes_between_members_as_percent_of_their_mean_size": 78.8}, "LDA against r²SCAN+rVV10": {"on_each_member's_sign": {"agree": 3, "disagree": 0}, "on_each_pair's_order": {"agree": 2, "disagree": 0, "too_close_to_tell": 1}, "mean_difference": -0.247, "mean_absolute_difference_as_percent_of_the_mean_size": 4.8, "mean_absolute_difference_in_changes_between_members_as_percent_of_their_mean_size": 115.2}, "HSE06 against r²SCAN+rVV10": {"on_each_member's_sign": {"agree": 3, "disagree": 0}, "on_each_pair's_order": {"agree": 2, "disagree": 0, "too_close_to_tell": 1}, "mean_difference": 1.14, "mean_absolute_difference_as_percent_of_the_mean_size": 22.5, "mean_absolute_difference_in_changes_between_members_as_percent_of_their_mean_size": 27.3}}}, {"quantity": "the tetragonal phase's mean static permittivity", "methods_and_checks": ["DFT, for one domain at 0 K, from structures that the learned potential PET-MAD proposed. Each functional has its own relaxations. Against measurements, the static permittivity of stress-free cells in r²SCAN+rVV10 had errors of −31 to +145% (8 values) in HfO2 and its alloys and −11 to +27% (6 values) in ZrO2 and its alloys."], "members": [{"member": "n = 0 (Zr32O63)", "r²SCAN+rVV10": 48.5, "r²SCAN": 55.8, "PBEsol": 52.2, "LDA": 41.1, "HSE06": 51.6}, {"member": "n = 1 (Zr31GeO63)", "r²SCAN+rVV10": 44.6, "r²SCAN": 50.6, "PBEsol": 47.4, "LDA": 37.6, "HSE06": 48.1}, {"member": "n = 2 (Zr30Ge2O63)", "r²SCAN+rVV10": 39.4, "r²SCAN": 41.9, "PBEsol": 42.4, "LDA": 36.3, "HSE06": 40.1}], "agreement": {"margin": 0.4, "all methods": {"on_each_member's_sign": {"agree": 3, "disagree": 0}, "on_each_pair's_order": {"agree": 3, "disagree": 0}}, "r²SCAN against r²SCAN+rVV10": {"on_each_member's_sign": {"agree": 3, "disagree": 0}, "on_each_pair's_order": {"agree": 3, "disagree": 0}, "mean_difference": 5.27, "mean_absolute_difference_as_percent_of_the_mean_size": 11.9, "mean_absolute_difference_in_changes_between_members_as_percent_of_their_mean_size": 52.7}, "PBEsol against r²SCAN+rVV10": {"on_each_member's_sign": {"agree": 3, "disagree": 0}, "on_each_pair's_order": {"agree": 3, "disagree": 0}, "mean_difference": 3.17, "mean_absolute_difference_as_percent_of_the_mean_size": 7.2, "mean_absolute_difference_in_changes_between_members_as_percent_of_their_mean_size": 9.9}, "LDA against r²SCAN+rVV10": {"on_each_member's_sign": {"agree": 3, "disagree": 0}, "on_each_pair's_order": {"agree": 3, "disagree": 0}, "mean_difference": -5.83, "mean_absolute_difference_as_percent_of_the_mean_size": 13.2, "mean_absolute_difference_in_changes_between_members_as_percent_of_their_mean_size": 47.3}, "HSE06 against r²SCAN+rVV10": {"on_each_member's_sign": {"agree": 3, "disagree": 0}, "on_each_pair's_order": {"agree": 3, "disagree": 0}, "mean_difference": 2.43, "mean_absolute_difference_as_percent_of_the_mean_size": 5.5, "mean_absolute_difference_in_changes_between_members_as_percent_of_their_mean_size": 30.8}}}, {"quantity": "the monoclinic phase's mean static permittivity", "methods_and_checks": ["DFT, for one domain at 0 K, from structures that the learned potential PET-MAD proposed. Each functional has its own relaxations. Against measurements, the static permittivity of stress-free cells in r²SCAN+rVV10 had errors of −31 to +145% (8 values) in HfO2 and its alloys and −11 to +27% (6 values) in ZrO2 and its alloys."], "members": [{"member": "n = 0 (Zr32O63)", "r²SCAN+rVV10": 19.9, "r²SCAN": 20.1, "PBEsol": 20.7, "LDA": 19.6, "HSE06": 19.2}, {"member": "n = 1 (Zr31GeO63)", "r²SCAN+rVV10": 19.7, "r²SCAN": 20.0, "PBEsol": 20.7, "LDA": 19.7, "HSE06": 19.2}, {"member": "n = 2 (Zr30Ge2O63)", "r²SCAN+rVV10": 19.5, "r²SCAN": 19.8, "PBEsol": 20.5, "LDA": 19.4, "HSE06": 19.0}], "agreement": {"margin": 0.2, "all methods": {"on_each_member's_sign": {"agree": 3, "disagree": 0}, "on_each_pair's_order": {"agree": 0, "disagree": 0, "too_close_to_tell": 3}}, "r²SCAN against r²SCAN+rVV10": {"on_each_member's_sign": {"agree": 3, "disagree": 0}, "on_each_pair's_order": {"agree": 1, "disagree": 0, "too_close_to_tell": 2}, "mean_difference": 0.267, "mean_absolute_difference_as_percent_of_the_mean_size": 1.4, "mean_absolute_difference_in_changes_between_members_as_percent_of_their_mean_size": 25.0}, "PBEsol against r²SCAN+rVV10": {"on_each_member's_sign": {"agree": 3, "disagree": 0}, "on_each_pair's_order": {"agree": 0, "disagree": 0, "too_close_to_tell": 3}, "mean_difference": 0.933, "mean_absolute_difference_as_percent_of_the_mean_size": 4.7, "mean_absolute_difference_in_changes_between_members_as_percent_of_their_mean_size": 50.0}, "LDA against r²SCAN+rVV10": {"on_each_member's_sign": {"agree": 3, "disagree": 0}, "on_each_pair's_order": {"agree": 0, "disagree": 0, "too_close_to_tell": 3}, "mean_difference": -0.133, "mean_absolute_difference_as_percent_of_the_mean_size": 0.7, "mean_absolute_difference_in_changes_between_members_as_percent_of_their_mean_size": 75.0}, "HSE06 against r²SCAN+rVV10": {"on_each_member's_sign": {"agree": 3, "disagree": 0}, "on_each_pair's_order": {"agree": 0, "disagree": 0, "too_close_to_tell": 3}, "mean_difference": -0.567, "mean_absolute_difference_as_percent_of_the_mean_size": 2.9, "mean_absolute_difference_in_changes_between_members_as_percent_of_their_mean_size": 50.0}}}]}